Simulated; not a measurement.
{"formula": "Pr2(CN2)NBr", "space_group": "Cmmm", "property": "relaxed structure and formation energy", "method": {"name": "r²SCAN", "program": "our DFT code", "known_error": "On compounds of trivalent lanthanides with 4f in the core in our tests, it missed measured volumes by 1.5% and five formation enthalpies by 0.1 eV per atom on average. Its competing phases and elements may have used any of our builds. Put on one zero, their energies agreed within 0.13 meV per atom in nine of ten, but about one magnetic run in fifty ended in another state."}, "notes": ["A learned potential took the relaxation's first steps, and DFT finished it. No distortion of lower symmetry was looked for, except any that an order of spins or orbitals brings, so the crystal may be unstable against one.", "The hull is built from a list of measured and predicted phases of these elements, in the same method. Most of those were relaxed by a learned potential and then loosely by DFT, which in a few left the potential's cell as it was.", "A label such as Pr1 counts that element's sites, in the structure's order.", "Our list of phases has no other structure of this formula, so none was compared.", "Pr is calculated as trivalent, with its 4f electrons held in the core, so their moment and levels are left out. Its PAW file is pslibrary's, regenerated with an added f projector that was set by agreement with VASP.", "Holding 4f in the core leaves false steps in formation energy from one lanthanide to the next. The energy above the hull mostly cancels these steps. A frozen 4f shell overstates the lanthanides' contraction. In our r²SCAN tests against measured cells, insulators' volumes were typically 2% too large with Pr or Nd and 1 to 2% too small with Dy to Tm, against 0.5% too large with Y, La or Lu.", "The gap in r²SCAN is typically 20 to 30% too narrow, by our tests."], "values": {"formation_energy_eV_per_atom": -1.412, "energy_above_hull_meV_per_atom": 0, "band_gap_eV": 1.78, "gap_is_direct": false, "least_direct_gap_eV": 2.5, "density_g_per_cm3": 5.39, "volume_Å3_per_atom": 18.28, "magnetic_order_without_4f_moments": "none", "dimensions_of_bonding": 3, "is_polar": false, "nearest_neighbours_Å": {"C–N": 1.23, "Pr–N": 2.33, "Pr–Br": 3.22}, "neighbours": {"Pr1": "4 N (2 at 2.33 and 2 at 2.64 Å, the nearest two 115° apart) and 4 Br at 3.33 Å [PrN₄Br₄ square antiprism]", "Pr2": "6 N (2 at 2.37 and 4 at 2.63 Å) and 1 Br at 3.22 Å", "C": "2 N at 1.23 Å (180° apart)", "N1": "4 Pr (2 at 2.33 and 2 at 2.37 Å)", "N2": "1 C at 1.23 Å and 3 Pr (2 at 2.63 and 1 at 2.64 Å)", "Br": "5 Pr (1 at 3.22 and 4 at 3.33 Å)"}, "shortest_distances_of_other_pairs_Å": {"Pr–C": 3.4, "Pr–Pr": 3.68}, "lowest_mixture_of_other_formulas": [{"formula": "Pr2(CN2)3", "space_group": "C2/m", "share_of_atoms": 0.524, "formation_energy_eV_per_atom": -0.87, "structure_is_by_analogy": true}, {"formula": "Pr2NBr3", "space_group": "P-1", "share_of_atoms": 0.286, "formation_energy_eV_per_atom": -2.081, "structure_is_by_analogy": true}, {"formula": "PrN", "space_group": "Fm-3m", "share_of_atoms": 0.191, "formation_energy_eV_per_atom": -1.501, "structure_is_from": "the Materials Project"}], "energy_above_that_mixture_meV_per_atom": -76}, "structure": {"cell": {"a": 9.63, "b": 13.531, "c": 3.929}, "sites": [["Pr", "4g", 0.2156, 0, 0], ["Pr", "4j", 0, 0.3639, 0.5], ["C", "4e", 0.25, 0.25, 0], ["N", "4h", 0.3456, 0, 0.5], ["N", "8p", 0.1726, 0.3221, 0], ["Br", "4j", 0, 0.1261, 0.5]], "relaxed_in": "r²SCAN", "before_relaxation": {"source": "a calculated one, made by putting other elements into a structure from the Materials Project or the Crystallography Open Database and relaxing it with the learned potential PET-OMat", "space_group": "Cmmm", "cell": {"a": 9.687, "b": 13.551, "c": 3.945}, "sites": [["Pr", "4g", 0.2173, 0, 0], ["Pr", "4j", 0, 0.3646, 0.5], ["C", "4e", 0.25, 0.25, 0], ["N", "4h", 0.3467, 0, 0.5], ["N", "8p", 0.1718, 0.3221, 0], ["Br", "4j", 0, 0.1255, 0.5]]}}, "notes_on_the_results": {"notes": ["Through its 4 N and 4 Br, Pr1 shares faces with 3 Pr, edges with 6 Pr, and corners with 4 Pr. Through its 6 N and 1 Br, Pr2 shares edges with 7 Pr, and corners with 4 Pr. That count leaves out C.", "The formation energy is relative to double hcp Pr, graphite, N₂ molecules and solid Br₂.", "No moments survive from a start with parallel spins.", "The band gap is indirect, from the zone-boundary point k = (0, 0, 0.5) to the zone-boundary point k = (0, 1, 0). The least direct gap lies at the zone-boundary point k = (0, 1, 0). Here k is in the reciprocal axes of the conventional cell."]}, "run_times": {"relaxation_and_ground_state": ["The learned potential PET-OMat, first guess at the structure, which DFT may not use (14 atoms): 13 s on 4 vCPUs (AMD EPYC).", "Our DFT code, r²SCAN single point, 2 runs (14 atoms): 9 s (150 k-points) and 10 s (40 k-points, spin-polarised) on 4 vCPUs.", "Our DFT code, r²SCAN relaxation (14 atoms, 40 k-points, 7 steps): 22 s on 4 vCPUs (Intel Xeon 6975P-C).", "Our DFT code, r²SCAN single point with band energies (14 atoms, 40 k-points, bands at 70 k-points): 8 s on 16 vCPUs (Intel Xeon).", "Our DFT code, r²SCAN single point with band energies, 2 runs (14 atoms, 40 k-points): 9 s (bands at 8 k-points) and 12 s (bands at 30 k-points) on 4 vCPUs (Intel Xeon).", "Together these used 7.1 vCPU-minutes."]}}